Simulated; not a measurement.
{"formula": "Cr2(SO4)3", "space_group": "R-3", "property": "relaxed structure and ground state", "method": {"name": "PBE+U (U = 2.8 eV on Cr)", "program": "dft", "in_general": "The crystal is relaxed with density functional theory in a plane-wave PAW code, using PBE+U, with spin. That is PBE, a GGA functional, with Dudarev's U of 2.4 eV on V, 2.8 eV on Cr, 3.9 eV on Mn, 3.5 eV on Fe, 3.32 eV on Co, 6.2 eV on Ni, 4.38 eV on Mo and 6.2 eV on W. DFT starts from a learned potential's guess (PET-MAD or PET-OMat) where that lies near the starting structure, and from the starting structure too where the guess goes far. A few collinear magnetic orders are tried wherever a moment survives, and the relaxation keeps the starting symmetry unless such an order, or an order of the orbitals, lowers it. All this is at 0 K, for perfectly ordered crystals, without zero-point energy, spin–orbit coupling or long-range dispersion forces. Each U acts on the metal's d orbitals, made orthogonal to its neighbours' orbitals. The values are those that Wang et al. use (2021, Sci. Rep. 11, 15496), but we refitted V's, Cr's and Fe's to measured enthalpies, since theirs act on other orbitals and are too strong on these. With a U the d electrons can settle in several states. So where a magnetic ion's electrons have a choice of orbitals, or a magnet has little or no gap, the DFT code searches for the lowest state within the cell. Where its orbitals have less symmetry than the crystal, the atoms are free to follow.", "caveats": ["The reference energies of O₂, F₂, Cl₂ and each metal with a U, and most values of U, were fitted to measured formation enthalpies, which may have included this crystal's."]}, "structure": {"cell": {"a": 8.254, "c": 22.37}, "sites": [["Cr", "6c", 0, 0, 0.1446], ["Cr", "6c", 0, 0, 0.3479], ["S", "18f", 0.0019, 0.2907, 0.7495], ["O", "18f", 0.0108, 0.8025, 0.1925], ["O", "18f", 0.0348, 0.2057, 0.0892], ["O", "18f", 0.0849, 0.2266, 0.702], ["O", "18f", 0.0842, 0.2277, 0.4004]], "relaxed_in": "PBE+U (U = 2.8 eV on Cr)", "starting_structure": "a measured one from the Crystallography Open Database", "before_relaxation": {"space_group": "R-3", "cell": {"a": 8.124, "c": 21.944}, "sites": [["Cr", "6c", 0, 0, 0.1439], ["Cr", "6c", 0, 0, 0.3492], ["S", "18f", 0.0023, 0.2908, 0.7493], ["O", "18f", 0.0073, 0.8036, 0.1927], ["O", "18f", 0.0349, 0.2049, 0.0891], ["O", "18f", 0.0824, 0.2252, 0.7009], ["O", "18f", 0.0849, 0.2271, 0.4008]]}}, "values": {"volume_Å3_per_atom": 12.94, "density_g_per_cm3": 2.96, "formation_energy_eV_per_atom": -1.88, "band_gap_eV": 2.63, "least_direct_gap_eV": 2.69, "magnetic_order": "antiferromagnetic", "net_spin_moment_μB_per_formula_unit": 0.0, "largest_atomic_spin_moment_μB": 2.46}, "measured": ["Measured at an unlisted temperature: a = 8.124 Å and c = 21.944 Å (Zeitschrift für Kristallographie 204, 57, 1993; COD 9011500). The relaxed volume is 5.2% larger. In the measured cell, the relaxed fractional coordinates put every atom within 0.04 Å of its measured place."], "notes_on_the_results": {"notes": ["Relaxed Cr₂(SO₄)₃: space group R-3, 34 atoms in the primitive cell, 12.94 Å³ per atom, 2.96 g/cm³", "Neighbours: Cr1 and Cr2 have 6 O at 1.98 to 2.02 Å [CrO₆ octahedron, angles 84 to 97°]. S has 4 O (1 at 1.48, 2 at 1.49 and 1 at 1.50 Å). O1, O2, O3 and O4 have 1 S at 1.48 to 1.50 Å and 1 Cr at 1.98 to 2.02 Å (S–O–Cr 136 to 151°).", "Formation energy: −1.880 eV per atom, from Cr's fitted energy, orthorhombic S₈ (space group Fddd) and O₂'s fitted energy.", "Magnetism: antiferromagnetic, with no net moment. Spins are opposed in all of the Cr1–Cr2 pairs at 4.55 Å and in all of the Cr2–Cr2 pairs at 4.81 Å. The spins form alternating (012) layers, 2.5 to 3.6 Å apart. The moments within atomic spheres, whose radii are about 0.4 of each atom's shortest bond and so grow with it, are Cr1 ±2.45, Cr2 ±2.46 μB.", "This is the lowest state found from 19 collinear starts. On the structure relaxed from parallel spins, rougher runs with fewer k-points give the states these energies in meV per Cr, by the share of pairs that are opposed: this order (all of Cr1–Cr2 at 4.55 Å, all of Cr2–Cr2 at 4.81 Å and all of Cr1–Cr1 at 4.87 Å), −0.8; parallel, 0; all of Cr1–Cr2 at 4.55 Å, 2/3 of Cr2–Cr2 at 4.81 Å and 2/3 of Cr1–Cr1 at 4.87 Å, +0.1. With the full k-points, and relaxed only where that promised a gain, this state lies 0.8 meV per Cr below parallel spins. Relaxing this order promised next to no gain, so its structure is the one to which the parallel start relaxed. The list leaves out further states, from +0.2 up.", "Occupations of the d shells' natural orbitals, out of 1 for each spin, with U = 2.8 eV on Cr: Cr1, majority 0.98 × 3, 0.29 × 2 and minority 0.21 × 2, 0.08 × 3; Cr2, majority 0.98 × 3, 0.30 × 2 and minority 0.21 × 2, 0.08, 0.07 × 2.", "Band gap (PBE+U): 2.63 eV, indirect, from the zone-boundary point k = (0.5, 0, 0.5) to the zone-boundary point k = (0, 0.5, 1). The least direct gap is 2.69 eV, at a point near k = (0.07, 0.3, 0.47). Here k is in the reciprocal axes of the conventional cell."]}, "run_times": {"this_calculation": ["The learned potential PET-OMat, first guess at the structure, which DFT may not use (34 atoms): 10 s on 4 vCPUs (AMD EPYC).", "PBE+U single point, 8 runs (34 atoms, spin-polarised): from 6 s (16 k-points, light settings) to 14 s (25 k-points) on 4 vCPUs (AMD EPYC), summing to 71 s.", "PBE+U single point, 15 runs (spin-polarised): from 6 s to 48 s (both of those: 68 atoms, 16 k-points, light settings) on 16 vCPUs (AMD EPYC), summing to 4.1 min.", "PBE+U relaxation (34 atoms, 25 k-points, spin-polarised, 6 steps): 6 s on 16 vCPUs (AMD EPYC).", "PBE+U single point (34 atoms, 16 k-points, light settings): 6 s on 4 vCPUs (AMD EPYC).", "PBE+U single point with band energies, 3 runs (34 atoms, 98 k-points, spin-polarised): from 47 s (bands at 44 k-points) to 2.2 min (bands at 59 k-points) on 16 vCPUs, summing to 4.0 min.", "Together these used 2.3 vCPU-hours."]}}